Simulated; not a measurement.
{"formula": "C30H28CuN8O6S2", "space_group": "P-1", "property": "relaxed structure and formation energy", "method": {"name": "r²SCAN+rVV10", "program": "dft", "known_error": "On molecular and organic crystals with hydrogen in our tests, none with a Hubbard U, it put 14 formation energies 0.1 eV per atom below their measured enthalpies, and made volumes 5% too small, on average. Its competing phases and elements may have used any of our builds. Put on one zero, their energies agreed within 0.13 meV per atom in nine of ten, but about one magnetic run in fifty ended in another state."}, "notes": ["The hull is built from a list of measured and predicted phases of these elements, in the same method. Most of those were relaxed by a learned potential and then loosely by DFT, which in a few left the potential's cell as it was.", "In our tests the cohesive energies of 22 transition metals missed by 0.4 eV per atom on average, and a compound carries its elements' errors in proportion.", "The formation energy leaves out zero-point energy, which matters with so much hydrogen, and in our tests those of compounds rich in N–H bonds lay 0.06 to 0.19 eV per atom below their measured enthalpies.", "An organic compound can lie far above the hull and still keep, since its bonds change only over high barriers.", "The groups are judged by their atoms' distances, and leave out bonds to metals.", "A label such as C1 counts that element's sites, in the structure's order.", "The formation energy is relative to fcc Cu, graphite, O₂ molecules, N₂ molecules, H₂ molecules and orthorhombic S₈.", "Our list of phases has no other structure of this formula, so none was compared.", "r²SCAN binds monovalent Cu in oxides too weakly against divalent Cu and the metal, by about 0.1 eV for each Cu atom in our test against measurement. So it makes Cu₂O unstable against CuO and Cu, though the real one is stable.", "Without a U, the gap in r²SCAN+rVV10 of a compound with moments on an open d shell can be several times too narrow.", "r²SCAN+rVV10 can choose the wrong magnetic order, or give one to a crystal that really has none."], "caution": "Some of these results are doubtful; see the notes after them.", "structure": {"cell": {"a": 7.052, "b": 9.852, "c": 12.492, "alpha": 101.95, "beta": 106.86, "gamma": 106.79}, "sites": [["Cu", "1a", 0, 0, 0], ["C", "2i", 0.0098, 0.9836, 0.2335], ["C", "2i", 0.0237, 0.3352, 0.5238], ["C", "2i", 0.0128, 0.6548, 0.1295], ["C", "2i", 0.0373, 0.5014, 0.9487], ["C", "2i", 0.071, 0.0528, 0.683], ["C", "2i", 0.0761, 0.7057, 0.7173], ["C", "2i", 0.1357, 0.3561, 0.3612], ["C", "2i", 0.1854, 0.3757, 0.4812], ["C", "2i", 0.1862, 0.729, 0.5566], ["C", "2i", 0.2398, 0.7507, 0.6767], ["C", "2i", 0.2903, 0.106, 0.7118], ["C", "2i", 0.3283, 0.0814, 0.9028], ["C", "2i", 0.3435, 0.3121, 0.1403], ["C", "2i", 0.3405, 0.8318, 0.1316], ["C", "2i", 0.4219, 0.1178, 0.8237], ["O", "2i", 0.2468, 0.8726, 0.0516], ["O", "2i", 0.3205, 0.7129, 0.4089], ["O", "2i", 0.47, 0.1304, 0.4181], ["N", "2i", 0.118, 0.0339, 0.8753], ["N", "2i", 0.2236, 0.1876, 0.1125], ["N", "2i", 0.2414, 0.7406, 0.1808], ["N", "2i", 0.3571, 0.7737, 0.5131], ["H", "2i", 0.0393, 0.9622, 0.4035], ["H", "2i", 0.0375, 0.4386, 0.1037], ["H", "2i", 0.0459, 0.3509, 0.7991], ["H", "2i", 0.0586, 0.3533, 0.617], ["H", "2i", 0.0629, 0.2854, 0.922], ["H", "2i", 0.1139, 0.7207, 0.8105], ["H", "2i", 0.1793, 0.0274, 0.2525], ["H", "2i", 0.2103, 0.5605, 0.9808], ["H", "2i", 0.2624, 0.3898, 0.3284], ["H", "2i", 0.35, 0.4235, 0.5428], ["H", "2i", 0.3299, 0.7018, 0.2368], ["H", "2i", 0.3572, 0.1341, 0.6474], ["H", "2i", 0.4058, 0.7996, 0.7356], ["H", "2i", 0.4254, 0.0918, 0.9909], ["S", "2i", 0.4884, 0.5182, 0.8176]], "relaxed_in": "r²SCAN+rVV10", "before_relaxation": {"source": "a measured one from the Crystallography Open Database", "space_group": "P-1", "cell": {"a": 7.312, "b": 9.953, "c": 12.917, "alpha": 99.91, "beta": 105.71, "gamma": 110.18}, "sites": [["Cu", "1a", 0, 0, 0], ["C", "2i", 0.0035, 0.9863, 0.2274], ["C", "2i", 0.0052, 0.3182, 0.5161], ["C", "2i", 0.025, 0.6462, 0.1302], ["C", "2i", 0.0378, 0.5054, 0.9508], ["C", "2i", 0.0773, 0.0471, 0.6913], ["C", "2i", 0.0836, 0.6903, 0.7065], ["C", "2i", 0.1178, 0.362, 0.3637], ["C", "2i", 0.1646, 0.3666, 0.4757], ["C", "2i", 0.1955, 0.7339, 0.5568], ["C", "2i", 0.2453, 0.7383, 0.6686], ["C", "2i", 0.2895, 0.0982, 0.7157], ["C", "2i", 0.322, 0.0755, 0.8996], ["C", "2i", 0.3369, 0.32, 0.1375], ["C", "2i", 0.3524, 0.8399, 0.1396], ["C", "2i", 0.4153, 0.1105, 0.8226], ["O", "2i", 0.2681, 0.8986, 0.0773], ["O", "2i", 0.3269, 0.7723, 0.4177], ["O", "2i", 0.4582, 0.1609, 0.4223], ["N", "2i", 0.117, 0.03, 0.8767], ["N", "2i", 0.2115, 0.1989, 0.0963], ["N", "2i", 0.2516, 0.7296, 0.175], ["N", "2i", 0.3667, 0.7857, 0.5145], ["H", "2i", 0.0107, 0.9646, 0.3799], ["H", "2i", 0.0186, 0.4359, 0.0898], ["H", "2i", 0.0248, 0.3676, 0.8083], ["H", "2i", 0.0333, 0.3209, 0.5912], ["H", "2i", 0.0392, 0.2971, 0.9084], ["H", "2i", 0.112, 0.6937, 0.7818], ["H", "2i", 0.147, 0.0216, 0.2452], ["H", "2i", 0.1886, 0.5578, 0.9799], ["H", "2i", 0.2251, 0.395, 0.3361], ["H", "2i", 0.3026, 0.4021, 0.5233], ["H", "2i", 0.3236, 0.7057, 0.2274], ["H", "2i", 0.3472, 0.1238, 0.6621], ["H", "2i", 0.3831, 0.7723, 0.7162], ["H", "2i", 0.4058, 0.0838, 0.971], ["S", "2i", 0.4859, 0.5093, 0.8036]]}}, "values": {"formation_energy_eV_per_atom": -0.093, "energy_above_hull_meV_per_atom": 301, "cohesive_energy_eV_per_atom": 4.93, "band_gap_eV": 1.65, "gap_is_direct": false, "least_direct_gap_eV": 1.68, "density_g_per_cm3": 1.59, "volume_Å3_per_atom": 10.05, "magnetic_order": "ferromagnetic", "kind_of_order_is_decided_in_this_method": false, "net_moment_μB_per_formula_unit": 1.0, "covalent_groups_of_non_metals_per_formula_unit": {"C16H18N4O2": 1, "C6H5NO2": 2, "CNS": 2}, "dimensions_of_bonding": 2, "is_polar": false, "nearest_neighbours_Å": {"N–H": 1.01, "C–H": 1.08, "C–N": 1.18, "O–N": 1.23, "C–O": 1.24, "C–C": 1.39, "C–S": 1.61, "Cu–N": 1.96}, "neighbours": {"Cu": "4 N (2 at 1.96 and 2 at 2.01 Å) and 2 O at 2.44 Å [CuN₄O₂ octahedron, uneven bonds, angles 86 to 94°]", "C1 and C12": "1 H at 1.08 Å, 1 N at 1.33 to 1.34 Å and 1 C at 1.39 Å (N–C–C 122 to 123°)", "C2, C5, C6, C7, C8, C10 and C11": "1 H at 1.08 to 1.09 Å and 2 C at 1.39 to 1.40 Å (C–C–C 118 to 121°)", "C3": "2 H at 1.09 Å (109° apart), 1 N at 1.45 Å and 1 C at 1.52 Å (N–C–C 111°)", "C4": "2 H at 1.09 Å (107° apart) and 2 C at 1.52 Å (C–C–C 112°)", "C9": "2 C at 1.39 Å and 1 N at 1.45 Å", "C13": "1 N at 1.18 Å and 1 S at 1.61 Å (N–C–S 178°)", "C14": "1 O at 1.24 Å, 1 N at 1.34 Å and 1 C at 1.49 Å", "C15": "3 C (1 at 1.39, 1 at 1.40 and 1 at 1.49 Å)", "O1": "1 C at 1.24 Å and 1 Cu at 2.44 Å (C–O–Cu 143°)", "O2 and O3": "1 N at 1.23 Å", "N1": "2 C at 1.33 and 1.34 Å (119° apart) and 1 Cu at 2.01 Å", "N2": "1 C at 1.18 Å and 1 Cu at 1.96 Å (C–N–Cu 154°)", "N3": "1 H at 1.01 Å and 2 C at 1.34 and 1.45 Å (C–N–C 123°)", "N4": "2 O at 1.23 Å (123° apart) and 1 C at 1.45 Å", "H1, H2, H3, H4, H5, H6, H7, H8, H9, H10, H12, H13 and H14": "1 C at 1.08 to 1.09 Å", "H11": "1 N at 1.01 Å, facing 1 O at 2.15 Å (N–H···O 123°)", "S": "1 C at 1.61 Å"}, "lowest_mixture_of_other_formulas": [{"formula": "C", "share_of_atoms": 0.364}, {"formula": "NH4CH2O2N", "space_group": "Ibam", "share_of_atoms": 0.342, "formation_energy_eV_per_atom": -0.731, "structure_is_from": "the Materials Project"}, {"formula": "(NH4)2S", "space_group": "Fm-3m", "share_of_atoms": 0.196, "formation_energy_eV_per_atom": -0.377, "structure_is_from": "OQMD"}, {"formula": "(NH4)2CO3·H2O", "space_group": "Pnma", "share_of_atoms": 0.076, "formation_energy_eV_per_atom": -0.855, "structure_is_from": "OQMD"}, {"formula": "Cu3S2", "space_group": "P-42_1m", "share_of_atoms": 0.022, "formation_energy_eV_per_atom": -0.267, "structure_is_by_analogy": true}], "energy_above_that_mixture_meV_per_atom": 301}, "measured": ["Measured at an unlisted temperature: a = 7.312 Å, b = 9.953 Å, c = 12.917 Å, α = 99.91°, β = 105.71° and γ = 110.18° (Rajput and Biradha, New Journal of Chemistry, 2010; COD 7053481). The relaxed volume is 7.1% smaller. In the measured cell, the relaxed fractional coordinates put the farthest atom 0.56 Å from its measured place. One N atom's 2 nearest O in the measured crystal lie at a mean of 1.18 Å, and in the relaxed one the same atoms lie at a mean of 1.23 Å. One C atom's nearest N in the measured crystal lies at 1.15 Å, and in the relaxed one those two lie 1.18 Å apart. Either the calculation or the measurement may be at fault, since published coordinates are often much less sure than the cell."], "notes_on_the_results": {"notes": ["DFT reaches this structure both by itself and after a learned potential has taken the relaxation's first steps. No distortion of lower symmetry was looked for, except any that an order of spins or orbitals brings, so the crystal may be unstable against one.", "The crystal's relaxation moved far from the starting structure.", "Its volume ends 7% smaller than in the measured structure from which it began. The calculation leaves out thermal and zero-point expansion.", "The strongest bonds, judged by their lengths, form layers and separate C₆H₅O₂N groups, and the shortest contact between those is O–H at 2.15 Å. Between atoms other than H it is O–N at 2.83 Å.", "The magnetic order is undecided, since the lowest states are too close to rank with confidence. The spins lie 7.1 Å or more apart and hardly couple, so they would be paramagnetic at all but the lowest temperatures.", "The band gap runs from the top of the valence bands at the zone-boundary point k = (0, 0.5, 0) in the majority spin to the bottom of the conduction bands at Γ in the other. The least direct gap within one spin lies at the zone-boundary point k = (0, 0.5, 0). Here k is in the reciprocal axes of the conventional cell."]}, "run_times": {"relaxation_and_ground_state": ["The learned potential PET-MAD, first guess at the structure, which DFT may not use (75 atoms): 55 s on 4 vCPUs (AMD EPYC).", "r²SCAN+rVV10 single point, 16 runs: from 9 s (75 atoms, 12 k-points, light settings) to 29 s (150 atoms, 6 k-points, spin-polarised, light settings) on 16 vCPUs (AMD EPYC), summing to 5.1 min.", "r²SCAN+rVV10 relaxation, 6 runs (spin-polarised): from 61 s (75 atoms, 8 k-points, 16 steps) to 2.0 min (150 atoms, 32 k-points, 2 steps) on 16 vCPUs (AMD EPYC), summing to 8.8 min.", "r²SCAN+rVV10 single point with band energies, 2 runs (75 atoms, 64 k-points, spin-polarised): 93 s (bands at 52 k-points) and 1.8 min (bands at 68 k-points) on 16 vCPUs (AMD EPYC).", "Together these used 4.7 vCPU-hours."]}}